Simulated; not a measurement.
{"subject": "A step of wet etching: the Ge–Ge bond of GeH₂(GeH₃)–GeH₃, attacked in water by HF, with 4 further water molecules", "context": "The cluster is a free molecule that stands for one site of germanium, with no lattice to hold it. The etchant is met in dilute HF. Clusters and etchants are crossed systematically, so this needn't be a workable etch, and one step's rate isn't a film's etch rate.", "cluster_smiles": "[GeH3][GeH2:1][GeH3:2]", "etchant_smiles": "[FH:3]", "numbered_atoms": "1 is the centre, 2 leaves it, and 3 or an atom like it attacks. Protons on N, O, S and halogens are free to move, so the names are of the starting forms.", "total_charge": 0, "method": {"search": "A learned potential (OrbMol-v2), with a correction for the solvent that we fitted to DFT, searched at random for the complexes, intermediates and saddles, with protons passing directly or by way of the other molecules. It kept only paths on which the named etchant breaks the named bond, though a water may bind the centre too, and which leave the cluster's other bonds whole. So an attack by another of the molecules, on another bond or on a capping group may be faster. Most of that search ran on a quicker network that we taught to copy the potential, which then refined the lowest. All structures are closed shells, so no path by way of radicals, or of the solid's own electrons and holes, was searched.", "structures_and_vibrations": "B3LYP-D4 in PySCF, in a C-PCM continuum of water with SMD's radii (but at least 2 Å for metals), then converged the lowest candidates, followed each saddle downhill to both its ends by relaxations in short steps, and gave the vibrations, by differences of its forces. Its basis is def2-SVP on H to F, and def2-TZVP on heavier atoms without the main groups' f functions, with diffuse functions on N, chalcogens and halogens. Every structure, vibration and energy here is from DFT or beyond. ", "energies": "Final energies are single points by PySCF, in the def2-TZVPD basis with density fitting, in SMD's continuum of water at 25 °C, with SMD18's radii for Br and I and at least 2 Å for each metal. Elements past Kr have def2's scalar-relativistic core potentials, and there is no other relativity, no spin–orbit coupling and no counterpoise correction. The second continuum is C-PCM, with 1.2 times the van der Waals radii (1.32 Å for H, and at least 2.4 Å for metals) and no surface tensions. The values in a vacuum are on the same structures. There most ions with two or more negative charges don't bind their last electrons, which only the basis holds in. CCSD(T) is a composite estimate of its basis limit in a vacuum, with ωB97M-V's solvation energy added: Hartree–Fock in quadruple zeta, MP2's correlation extrapolated from triple and quadruple zeta (both by PySCF), and Psi4's DLPNO-CCSD(T) less its local MP2 in triple zeta, with its normal cut-offs, but for a tight one on pairs and looser ones on triples. The bases are jun-cc-pV(n+d)Z for H, B to F and Al to Cl, cc-pwCVnZ for the d block, and aug-cc-pwCVnZ less its highest diffuse shell for the heavier p block, with core potentials from Cu on. The d block's outer cores and the heavier p block's d shells are correlated, and other cores are frozen. On 14 small reactions of ours, the local approximation was 0.014 eV (0.6% of their mean size) from canonical CCSD(T) on average, and at most 0.04 eV (3%), and bound every complex a little too weakly.", "charges_and_bond_orders": "Charges, Wiberg's bond orders (both in intrinsic atomic orbitals) and frontier levels are ωB97M-V's in SMD. Atoms are numbered by their lines in that point's own structure, and angles are in degrees.", "free_energies": "A free energy adds to each method's energy the zero-point and thermal terms of a rigid rotor and harmonic oscillator, with Grimme's free-rotor entropy for soft modes, at 1 mol/L. Each state is the lowest arrangement that was found for it, with no symmetry number or entropy of conformers, so values are for one bond. Changes of conformer and of hydrogen bonds, the moves of protons away from an intermediate's centre or within the reactants' and products' complexes, and a metal's uptake of water are all taken to be fast.", "barriers_and_rates": "The barrier is the largest rise in free energy along the path, from the separate reactants, their complex, or any intermediate that is reached before that rise's top. B3LYP-D4, with estimated thermal terms, judges which minima off the path are so reached. But where such a minimum seemed deep enough to raise the barrier, and its way in lay within about 30 kJ/mol of that top, ωB97M-V at 25 °C settles it for all methods. Every method's barrier is along the path that is lowest by ωB97M-V, which needn't be its own lowest. Rates are Eyring's, with no tunnelling or recrossing. The continuum is that of pure water at 25 °C at every temperature, which is a rough stand-in for a hot or concentrated bath, and its own entropy is counted in the energy. Bringing molecules together costs a gas's entropy here, so a barrier from the separate reactants probably grows too fast with temperature, by roughly 15 kJ/mol in 100 K, and these rates give no reliable activation energy."}, "known_errors": "These calculations missed their check against measurements, in every method. On 31 measured rates of molecules in water, ωB97M-V's barriers are 13 kJ/mol (17%) off on average, which is over a hundredfold in rate. It orders 49 of 53 clearly different pairs of molecules' rates rightly, but its differences are about as far off as the measured ones are large. Against 19 etch rates of Si, Ge and their compounds, each taken as one site's barrier, it's 27 kJ/mol (30%) off, and orders only 16 of 21 clear pairs rightly, so it doesn't predict selectivities. Its 22 activation energies are 30 kJ/mol (51%) too low on average. No molecule tested an oxidation, fluoride's attack on Si, or any bond of Si or Ge but Si–O, and nothing tested HfO₂, ZrO₂, a low-k film or any III–V compound but AlN. For bonds of Ge, ωB97M-V rightly makes SiGe slower than Si in TMAH, but with a barrier 40 kJ/mol (46%) too high. That of Ge in H₂O₂ is 57 (83%) too high, which wrongly makes it slower than Si there, though it really etches far faster. In our own tests, three new searches in place of the one, with an earlier and less thorough way of following them up, moved 102 barriers by 4 kJ/mol (6%) on average, 13 of them by over 10, and by at most 26. Converging and vibrating the structures again in a triple-zeta basis on every atom moved 21 smaller cases' barriers by 1.2 kJ/mol (1.4%) on average, and by at most 4. The forces leave out the grid's response. Adding it, on a finer grid, moved 34 structures' free energies by 0.3 kJ/mol on average (0.4% of a typical barrier), and by at most 3.", "separate_reactants": {"about": "The zero of every level is the cluster alone at 1 mol/L, and the etchant together with its waters at 1 mol/L, each in the continuum.", "cluster": {"centre": "Ge2", "centre's_charge": 0.15, "centre's_neighbours": [{"atoms": "Ge2–Ge3", "group": "GeH₃, which leaves", "length_ang": 2.437, "bond_order": 0.99, "charge": 0.28}, {"atoms": "Ge2–Ge1", "group": "GeH₃", "length_ang": 2.437, "bond_order": 0.99, "charge": 0.28, "angle_from_the_leaving_atom": 111}, {"atoms": "Ge2–H7", "group": "H", "length_ang": 1.546, "bond_order": 0.97, "charge": -0.08, "angle_from_the_leaving_atom": 110}, {"atoms": "Ge2–H8", "group": "H", "length_ang": 1.546, "bond_order": 0.97, "charge": -0.08, "angle_from_the_leaving_atom": 110}], "highest_filled_eV": -9.348, "lowest_empty_eV": 1.337}, "etchant_with_its_waters": {"molecules": "HF + 4 H₂O", "highest_filled_eV": -11.544, "imaginary_modes_counted_as_real_per_cm": ["13i"]}}, "mechanism": "direct: no adduct of the new group was found to lie on the path", "lowest_path_found": [{"point": "the reactants' complex", "molecules": "Ge₃H₈ + HF + 4 H₂O", "free_energy_at_25_C_kJ_per_mol": {"ωB97M-V": 27.6, "PBE0-D3(BJ)": 26.2, "r²SCAN-D4": 27.3, "LC-ωPBE-D3(BJ)": 25.8, "ωB97M-V in C-PCM": 50.2}, "energy_without_thermal_terms_by_ωB97M-V_kJ_per_mol": -29.4, "centre": "Ge2", "centre's_charge": 0.14, "centre's_neighbours": [{"atoms": "Ge2–Ge3", "group": "GeH₃, which leaves", "length_ang": 2.436, "bond_order": 1.0, "charge": 0.27}, {"atoms": "Ge2–Ge1", "group": "GeH₃", "length_ang": 2.438, "bond_order": 0.99, "charge": 0.27, "angle_from_the_leaving_atom": 112}, {"atoms": "Ge2–H12", "group": "H", "length_ang": 1.542, "bond_order": 0.96, "charge": -0.08, "angle_from_the_leaving_atom": 110}, {"atoms": "Ge2–H13", "group": "H", "length_ang": 1.546, "bond_order": 0.97, "charge": -0.07, "angle_from_the_leaving_atom": 109}]}, {"point": "saddle 1", "what": "Between the two ends of its descents, Ge2–F4 forms, Ge2–Ge3 breaks, H17 moves from F4 to O8, H18 moves from O6 to O5, H20 moves from O8 to O6 and H23 moves from O5 to Ge3.", "unstable_mode_per_cm": "1074i", "that_mode_mostly_changes": ["O5–H23", "Ge3–H23"], "free_energy_at_25_C_kJ_per_mol": {"ωB97M-V": 152.4, "PBE0-D3(BJ)": 158.8, "r²SCAN-D4": 147.5, "LC-ωPBE-D3(BJ)": 163.0, "ωB97M-V in C-PCM": 162.6}, "energy_without_thermal_terms_by_ωB97M-V_kJ_per_mol": 114.7, "centre": "Ge2", "centre's_charge": 0.69, "centre's_neighbours": [{"atoms": "Ge2–Ge3", "group": "GeH₃, which leaves", "length_ang": 3.451, "bond_order": 0.08, "charge": -0.16}, {"atoms": "Ge2–Ge1", "group": "GeH₃", "length_ang": 2.438, "bond_order": 0.97, "charge": 0.27, "angle_from_the_leaving_atom": 83}, {"atoms": "Ge2–F4", "group": "F", "length_ang": 1.856, "bond_order": 0.53, "charge": -0.6, "hydrogen_bonds_accepted": 1, "angle_from_the_leaving_atom": 173}, {"atoms": "Ge2–H12", "group": "H", "length_ang": 1.532, "bond_order": 0.94, "charge": -0.09, "angle_from_the_leaving_atom": 82}, {"atoms": "Ge2–H13", "group": "H", "length_ang": 1.537, "bond_order": 0.94, "charge": -0.08, "angle_from_the_leaving_atom": 73}], "other_changing_bonds": [{"atoms": "Ge3–H23", "length_ang": 1.911, "bond_order": 0.48}, {"atoms": "O5–H23", "length_ang": 1.209, "bond_order": 0.42}], "other_imaginary_modes_counted_as_real_per_cm": ["102i", "6i"]}, {"point": "the products' complex", "molecules": "Ge₂H₅F + GeH₄ + 4 H₂O", "free_energy_at_25_C_kJ_per_mol": {"ωB97M-V": 32.6, "PBE0-D3(BJ)": 51.5, "r²SCAN-D4": 43.6, "LC-ωPBE-D3(BJ)": 39.6, "ωB97M-V in C-PCM": 55.8}, "energy_without_thermal_terms_by_ωB97M-V_kJ_per_mol": -15.4, "centre": "Ge2", "centre's_charge": 0.73, "centre's_neighbours": [{"atoms": "Ge2–Ge3", "group": "GeH₄, which leaves", "length_ang": 3.946, "bond_order": 0, "charge": 0.4}, {"atoms": "Ge2–Ge1", "group": "GeH₃", "length_ang": 2.439, "bond_order": 0.97, "charge": 0.27}, {"atoms": "Ge2–F4", "group": "F", "length_ang": 1.836, "bond_order": 0.56, "charge": -0.59, "hydrogen_bonds_accepted": 1}, {"atoms": "Ge2–H12", "group": "H", "length_ang": 1.538, "bond_order": 0.95, "charge": -0.08}, {"atoms": "Ge2–H13", "group": "H", "length_ang": 1.535, "bond_order": 0.94, "charge": -0.09}]}], "barrier": {"at_25_C_kJ_per_mol": {"ωB97M-V": 152.4, "PBE0-D3(BJ)": 158.8, "r²SCAN-D4": 147.5, "LC-ωPBE-D3(BJ)": 163.0, "ωB97M-V in C-PCM": 162.6}, "range_over_the_methods_kJ_per_mol": 15.5, "that_range_as_percent_of_ωB97M-V's_barrier": 10, "by_ωB97M-V_it_runs": "from the separate reactants to saddle 1", "its_parts_by_ωB97M-V_kJ_per_mol": {"energy_in_a_vacuum": 135.3, "the_continuum": -20.6, "zero_point_energy": -9.2, "thermal_enthalpy": 5.0, "minus_T_times_entropy": 42.0}, "the_same_rise_by_the_structures'_B3LYP-D4_kJ_per_mol": 161.8}, "rates": [{"celsius": 25, "barrier_by_ωB97M-V_kJ_per_mol": 152.4, "log10_of_the_rate_per_second_with_1_mol_per_L_of_etchant": {"ωB97M-V": -13.9, "PBE0-D3(BJ)": -15.0, "r²SCAN-D4": -13.0, "LC-ωPBE-D3(BJ)": -15.8, "ωB97M-V in C-PCM": -15.7}, "log10_of_the_dilute_rate_constant_from_the_separate_reactants_by_ωB97M-V_L_per_mol_s": -13.9}, {"celsius": 80, "barrier_by_ωB97M-V_kJ_per_mol": 161.0, "log10_of_the_rate_per_second_with_1_mol_per_L_of_etchant": {"ωB97M-V": -10.9, "PBE0-D3(BJ)": -11.9, "r²SCAN-D4": -10.2, "LC-ωPBE-D3(BJ)": -12.5, "ωB97M-V in C-PCM": -12.4}}], "net_reaction": {"about": "That bond's reaction with the neutral reagent, between separate molecules in the continuum with no explicit water, each at 1 mol/L but for water, which is pure. Against eight measured equilibria, ωB97M-V's net reactions are 28 kJ/mol (109%) too favourable for the four in which HF replaces a borate's OH, and 6 (47%) off on average for the rest. Against the NBS tables (Wagman et al., J. Phys. Chem. Ref. Data 11, Suppl. 2, 1982), ωB97M-V in SMD hydrates a lone HF 14 kJ/mol (43%) too weakly, and a water 4 kJ/mol (16%) too strongly, which by itself makes the side with HF too high.", "smiles": "F + [GeH3][GeH2][GeH3] >> [F][GeH2][GeH3] + [GeH4]", "free_energy_at_25_C_kJ_per_mol": {"ωB97M-V": -25.9, "PBE0-D3(BJ)": -11.1, "r²SCAN-D4": -23.6, "LC-ωPBE-D3(BJ)": -20.6, "CCSD(T)": -14.6, "ωB97M-V in C-PCM": -20.6}, "energy_without_thermal_terms_by_ωB97M-V_kJ_per_mol": -13.9}, "other_saddles_or_held_points": {"about": "These are the structures' own B3LYP-D4 energies, with no thermal terms, above the reactants' complex. None is on the paths above.", "list": [{"between": ["the products' complex", "an intermediate with the bond broken and a new group on the centre"], "is_a_saddle": true, "energy_kJ_per_mol": 133.1, "changing_bonds_ang": ["Ge–H 1.92", "O–H 1.18"]}, {"between": ["the reactants' complex", "an intermediate with the bond broken and a new group on the centre"], "is_a_saddle": true, "energy_kJ_per_mol": 138.2, "changing_bonds_ang": ["Ge–Ge 3.53", "Ge–F 1.86", "O–H 1.02", "O–H 1.56"]}]}, "starts_in_the_search": 9004, "doubts": ["Some of these results are doubtful; see the notes after them."], "series": ["Ge–GeH₃, with H or GeH₃ on the centre, in which what changes is the number of GeH₃ groups on the centre", "Ge(GeH₃)–GeH₃, with H or OH on the centre, in which what changes is the number of OH groups on the centre", "Ge(GeH₃)–GeH₃, with H or F on the centre, in which what changes is the number of F groups on the centre", "MH₂ with two M′H₃ groups, one of which leaves, in which what changes is the elements M and M′", "GeH₂(GeH₃)–GeH₃ with each etchant"], "structures_ang": {"the separate cluster": ["Ge 0.078 -1.775 1.013", "Ge -0.942 0.286 0.205", "Ge 0.616 1.564 -1.163", "H 1.325 -1.458 1.865", "H -0.905 -2.591 1.881", "H 0.518 -2.656 -0.175", "H -2.202 -0.053 -0.624", "H -1.400 1.145 1.406", "H -0.028 2.865 -1.689", "H 1.074 0.728 -2.376", "H 1.867 1.945 -0.344"], "the reactants' complex": ["Ge -1.530 2.684 -0.003", "Ge 0.712 1.796 -0.360", "Ge 0.854 0.515 -2.428", "F 0.894 -1.279 3.020", "O 0.236 -2.842 -0.771", "O -1.796 -1.184 -0.042", "O 2.287 -1.773 0.700", "O -1.243 -0.364 2.417", "H -2.589 1.753 -0.630", "H -1.840 2.807 1.505", "H -1.682 4.079 -0.646", "H 1.111 0.912 0.839", "H 1.724 2.964 -0.415", "H -0.442 -0.286 -2.663", "H 1.048 1.465 -3.630", "H 2.039 -0.474 -2.403", "H -0.020 -0.870 2.761", "H 1.015 -2.478 -0.279", "H 0.444 -2.698 -1.707", "H -1.061 -1.782 -0.342", "H -1.780 -0.439 -0.663", "H 1.839 -1.576 1.551", "H 2.444 -0.901 0.305", "H -1.458 -0.637 1.473", "H -1.210 0.606 2.410"], "saddle 1": ["Ge 0.163 1.367 1.616", "Ge -1.291 -0.586 1.486", "Ge -2.394 0.919 -1.417", "F -0.908 -1.441 3.088", "O 0.287 -0.589 -1.778", "O 2.066 -1.183 0.095", "O 1.534 1.299 -3.186", "O 1.635 -2.371 2.540", "H 0.715 1.754 0.237", "H -0.646 2.541 2.197", "H 1.323 1.027 2.570", "H -0.964 -1.721 0.509", "H -2.803 -0.353 1.639", "H -2.790 1.966 -0.311", "H -2.409 1.858 -2.684", "H -3.771 0.179 -1.604", "H 0.739 -2.138 2.859", "H 0.877 -0.797 -0.988", "H 0.767 0.108 -2.316", "H 1.870 -1.607 0.967", "H 1.144 1.398 -4.069", "H 1.398 2.161 -2.761", "H -0.754 -0.060 -1.465", "H 1.630 -3.338 2.465", "H 2.582 -0.392 0.312"], "the products' complex": ["Ge -0.602 -2.025 1.274", "Ge 0.410 -1.671 -0.916", "Ge -3.195 -0.287 -1.726", "F 2.220 -1.725 -0.610", "O 3.132 0.671 0.483", "O 1.609 2.310 -1.113", "O -0.503 1.934 0.619", "O 1.282 1.036 2.516", "H -1.574 -0.879 1.594", "H 0.524 -2.063 2.324", "H -1.357 -3.365 1.274", "H 0.241 -2.804 -1.943", "H 0.239 -0.287 -1.557", "H -2.591 0.542 -2.871", "H -4.661 -0.631 -2.047", "H -2.399 -1.598 -1.569", "H 2.917 -0.205 0.108", "H 2.244 1.759 -0.587", "H 2.540 0.751 1.269", "H 0.187 2.099 -0.070", "H 1.969 3.209 -1.086", "H -1.061 1.228 0.257", "H -3.124 0.506 -0.411", "H 0.555 1.306 1.900", "H 0.995 0.189 2.888"]}, "notes_on_the_results": {"doubts": ["For saddle 1: a further imaginary mode of 102i cm⁻¹ remained, though it was pushed along that mode and relaxed again."]}, "run_times": ["search by a learned potential (OrbMol-v2) plus a model of solvation (25 atoms): 600 s on 32 vCPUs (AMD EPYC).", "convergence of saddles, with the descents to their ends, by B3LYP-D4 in C-PCM water, in PySCF, 4 runs (25 atoms): 659 to 1,021 s each on 8 vCPUs (AMD EPYC, Intel Xeon).", "relaxation of the lowest candidates by B3LYP-D4 in C-PCM water, in PySCF, 2 runs (25 atoms): 466 to 586 s each on 8 vCPUs (AMD EPYC).", "vibrations by B3LYP-D4 in C-PCM water, in PySCF, 3 runs (25 atoms): 896 to 1,089 s each on 16 vCPUs (AMD EPYC, Intel Xeon).", "def2-TZVPD single points in PySCF, in four functionals in SMD water, and in ωB97M-V also in C-PCM and a vacuum, 10 runs (2 to 25 atoms): 11 to 1,009 s each on 4 vCPUs (AMD EPYC, Intel Xeon).", "search by a learned potential (OrbMol-v2) plus a model of solvation, 2 runs (11 to 14 atoms): 83 to 386 s each on 16 vCPUs (AMD EPYC).", "relaxation of the lowest candidates by B3LYP-D4 in C-PCM water, in PySCF, 5 runs (2 to 14 atoms): 12 to 144 s each on 4 vCPUs (AMD EPYC).", "vibrations by B3LYP-D4 in C-PCM water, in PySCF, 5 runs (2 to 14 atoms): 7 to 233 s each on 4 vCPUs (AMD EPYC).", "search by a learned potential (OrbMol-v2) plus a model of solvation, 3 runs (2 to 8 atoms): 11 to 151 s each on 4 vCPUs (AMD EPYC)."]}